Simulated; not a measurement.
{"formula": "NiFeCr4S8", "space_group": "F-43m", "property": "optical response and colour of a metal", "method": {"name": "r²SCAN", "program": "dft", "known_error": "In our tests on 21 metals, its reflectance near 633 nm missed the measured one by 4 percentage points in the median, but by 19 to 28 in copper, TiN and AuAl₂, and in an earlier test by 38 in VN."}, "notes": ["The spectrum is that of independent particles, without local fields or spin–orbit coupling. The free electrons' damping isn't calculated, but taken as 0.1 eV. The transitions between bands are smeared by 0.1 eV, and their lifetimes, which would smooth peaks and dips, are left out.", "A reflectance is a flat surface's at normal incidence, and the colour is that of its mirror reflection in daylight. They and ε are means over polarisations. The film is free-standing and has that mean ε, and the sunlight is AM1.5G. The sphere is far smaller than the wavelength, and a value for a range is a mean over photon energy. The dip is the lowest clear local minimum from 390 to 750 nm, and its place is only rough.", "These are the figures of the magnetic order that is given, and can change much with that order. The plasma energy and colour can be far off if the moments are false. Its magnetic order, with its orbitals, has less symmetry than the structure, and so adds to any difference between polarisations. Domains, or warmth, would average that part out.", "The remaining notes are on the crystal's structure and ground state.", "r²SCAN can give a metal moments that are too large, or that the real one lacks, and can choose the wrong order."], "caution": "Some of these results are doubtful; see the notes after them.", "values": {"unscreened_plasma_energy_of_free_electrons_eV": null, "lowest_plasmon_eV": null, "interband_onset_eV": null, "reflectance_percent": {"450 nm": 31, "550 nm": 30, "633 nm": 34, "650 nm": 34}, "permittivity_at_633_nm": {"ε1": 8.2, "ε2": 8.4}, "dip_in_reflectance": {"wavelength_nm": 390, "reflectance_percent": 29}, "interband_ε2": {"0.5 eV": 26, "0.75 eV": 22, "1 eV": 8.5, "1.25 eV": 7.0, "1.5 eV": 4.6, "2 eV": 8.1, "3 eV": 7.1, "5 eV": 6.8}, "colour_CIELAB": {"L*": 62, "a*": 3, "b*": 0, "C*": 3}, "sunlight_absorbed_by_an_opaque_piece_percent": 67, "daylight_through_a_10_nm_film_percent": 49, "width_of_hyperbolic_range_eV": null, "absorption_of_a_small_sphere_in_water_um2_per_um3": {"400 to 700 nm": 11, "700 to 1350 nm": 5.8}, "mean_interband_ε2_from_800_to_2500_nm": 12}, "structure": {"cell": {"a": 9.885}, "sites": [["Ni", "4a", 0, 0, 0], ["Fe", "4c", 0.25, 0.25, 0.25], ["Cr", "16e", 0.6267, 0.6267, 0.6267], ["S", "16e", 0.3827, 0.3827, 0.3827], ["S", "16e", 0.8682, 0.8682, 0.8682]], "relaxed_in": "r²SCAN", "starting_structure": "a calculated one from the Materials Project"}, "ground_state": {"method": "r²SCAN", "program": "dft", "energy_above_hull_meV_per_atom": 0, "magnetic_order": "ferrimagnetic"}, "notes_on_the_results": {"notes": ["In this method it is a semimetal, whose few free carriers depend on how the Fermi level is smeared. Their plasma energy comes out under 0.1 eV, which is too rough to count as a value, and the plasmon gets none either.", "Up to 8 eV, the mean ε₂ of the transitions between bands has local peaks of 26 at 0.5 eV, 8.4 at 2.0 eV and 10 at 3.9 eV. It is already over 1 at 0.3 eV, the lowest energy that is looked at, so no onset is given.", "At 633 nm, depending on the polarisation, the reflectance runs from 30 to 36%, a contrast of 5 points by the unrounded values.", "Between 0.5 and 5 eV, a small sphere of it in water absorbs with its most prominent peak at 0.96 eV, where its cross-section for each volume is 7.7 μm² per μm³ and ε is 0.43 + 8.0i for the polarisation that absorbs most. By 5 eV that cross-section has risen further, to 56. The sphere's plasmon needs ε₁ near −3.5 and a small ε₂.", "From 0.86 eV to 0.94 eV, ε₁ is negative for one polarisation and positive for another, and that is the widest of several such stretches. But to count as hyperbolic it has to be larger in size than ε₂ in both, and no such range is 0.05 eV wide. Within that stretch it comes nearest at 0.92 eV, where ε is −0.79 + 11i along a and 3.4 + 12i at 27° from c.", "The order of its spins splits polarisations that the structure makes alike, so its contrast between polarisations and any hyperbolic range may owe something to that order, and aren't given as values.", "The remaining notes are on the crystal's structure and ground state.", "A distortion to a lower symmetry strains the crystal by up to 2.0% and shifts atoms by up to 0.07 Å, which is averaged out in the structure that is given.", "The ground state's bands, in r²SCAN, touch or overlap only slightly, and that functional can close a real gap."]}, "run_times": {"this_property": ["r²SCAN single point with independent-particle optics (14 atoms, 7×7×7 k-mesh, 102 empty bands, spin-polarised): 7.0 min on 16 vCPUs (AMD EPYC)."]}}